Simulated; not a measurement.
{"fragment": "CHOH", "formula": "CH2O", "covered_by": "cymene*, 1 in the cell, or 0.6 a nm²", "abbreviations": {"cymene": "p-cymene, C10H14"}, "face": "Ru(10-15)", "about": "Part of a network of reactions for the thermal atomic layer deposition of Ru on itself. The slab was cut from the crystal at rev-vdW-DF2's lattice (a = 2.711, c = 4.276 Å), and is 7.2 Å thick, with its lowest 50% of atoms held. It has narrow (0001) terraces, between steps of both close-packed sorts. In rev-vdW-DF2's tests of this slab with Cl, CO and an adatom, a finer k-mesh than the energies' moved an energy of adsorption by up to 0.01 eV (0.6%), a wider cell (where the site was the same) by 0.01 eV (0.6%), and more held layers by 0.13 eV (7.0%), where the percentages are of those energies' mean size.", "method": "Plane-wave PAW DFT in our DFT code. rev-vdW-DF2 made the structures and vibrations, from starts that learned potentials proposed, and r²SCAN+rVV10, optB88-vdW and RPBE are single points on those structures. optB88-vdW is close kin to rev-vdW-DF2, so their agreement shows little. RPBE has no dispersion, so it binds large fragments too weakly, to the slab and to each other. A star marks what is adsorbed. Energies are electronic, with no zero-point energy unless they say so. PET-MAD ran with D3 dispersion. The slab is Ru100, with its lowest 50 atoms held, in a cell of 1.69 nm² by 25 Å, with a dipole correction. Its k-mesh is 2×2 shifted for structures and 2×2 shifted for energies, which are extrapolated from a Gaussian smearing of 0.2 eV. Each energy had a search for lower electronic states. rev-vdW-DF2's also tested for a magnet, and the other methods have spin only where it found one. In a bond or a structure the slab's atoms are marked (s) and the layer's (l), and z is from the slab's highest atom under the layer alone. Atoms count as bonded within 1.22 times the sum of their covalent radii plus 0.1 Å, and hollows of different stacking aren't told apart. Wavenumbers are with the slab held still, so by the reduced mass the stretch of a bond to one of its atoms is too low, by up to about half where that atom is much the lighter. The layer is held still too, so the stretch of a heavy atom's bond to one of its light atoms can be several times too low. The layer's copies are spectators, and whatever the equation names is added to them. Every structure has that same count, which stay whole on the slab but are arranged anew, and its energy is taken against the layer alone, as its own search arranged it, which needn't be the lowest way. What is added can squeeze the spectators into the rest of a small cell, which can cost more than on a wide face at this coverage. Only a metal atom that is added, bare or in a complex, may bond to spectators, and not if one of its ligands is their like. Any other bond to one counts as another species, and so as another step. Whether such a layer would form, or last at a process's temperature, isn't tested here.", "the_layer_alone_in_rev-vdW-DF2": {"copies_by_their_bonds": {"C to 1 Ru (×5); H to 1 Ru": 1}}, "known_errors": ["Against 9 binding energies of H, O and small molecules on Ru, Rh and Ir, derived from measurements, the mean absolute error was 0.33 eV (29% of the mean size) in rev-vdW-DF2, 0.49 (43%) in r²SCAN+rVV10, 0.33 (29%) in optB88-vdW and 0.29 (25%) in RPBE. In rev-vdW-DF2, all of them were too strong. RPBE's error is mostly that of NH₃ and two alkanes, which it binds too weakly or not at all. In rev-vdW-DF2, 7 differences between them of over 0.2 eV (0.61 on average) were 25% off, and 100% had the right sign. So rev-vdW-DF2 missed our pass mark (0.2 eV and 25%, with differences under 50% off and 85% right in sign). Trends between faces are barely tested. No measured case had a halogen, a precursor or a large ligand, or was on Mo or a compound.", "That check is of clean faces. Among spectators only two values were checked, water's binding among O on Ru and CO's barrier to burning among O on Rh (with 0.44 of a layer, against the measured 0.5), and the mean absolute error was 0.18 eV (20% of the mean size) in rev-vdW-DF2, 0.33 (37%) in r²SCAN+rVV10, 0.18 (21%) in optB88-vdW and 0.27 (30%) in RPBE. These are too few for a pass.", "A lower arrangement may exist. A fragment that is no step's reactant has seldom had such a start.", "Of 161 random states and tops on covered faces, a search twice as long from another seed found one lower by over 0.1 eV for 29 (18%), by 1.12 eV at most, and only a higher one for 25. It found one for 1 of the 2 that had none.", "In 14 random cases with no spin in the narrower cells, VASP's r²SCAN+rVV10 gave the saddles' heights over their two ends within 0.008 eV of this program's on average (1.0% of their mean size), and 0.04 eV at worst."], "search": "The learned potential PET-MAD relaxed 66 starts, and then 32 changes to the lowest. Another learned potential relaxed the lowest again. DFT relaxed 4 of the proposed structures.", "reaction": "CH4(g) + H2O(g) → CHOH* + 2 H2(g)", "its_energy_eV": {"covered": {"rev-vdW-DF2": 0.82, "r²SCAN+rVV10": 0.9, "optB88-vdW": 0.79, "RPBE": 1.43, "range": "0.64 eV, 65% of their mean size (0.11 eV without RPBE)", "signs": "agree"}, "clean": {"rev-vdW-DF2": 0.85, "r²SCAN+rVV10": 0.91, "optB88-vdW": 0.85, "RPBE": 1.5}}, "rise_from_the_clean_face_eV": {"rev-vdW-DF2": -0.03, "r²SCAN+rVV10": -0.01, "optB88-vdW": -0.06, "RPBE": -0.07, "range": "0.06 eV, of values near zero (0.05 eV without RPBE)", "signs": "too near zero to tell"}, "in_rev-vdW-DF2": {"bonded": "C to 2 Ru", "bonded_on_the_clean_face": "C to 2 Ru", "bonds_to_the_slab_Å": {"C1–Ru(s)": [2.05, 2.05]}, "own_bonds_Å": {"C1–H2": 1.11, "C1–O3": 1.39, "O3–H4": 0.99}, "bader_charge_e": -0.31, "bader_charges_e": {"C1": 0.16, "H2": 0.05, "O3": -1.05, "H4": 0.53}, "work_function_eV": {"the_layer_alone": 4.07, "with_it": 4.18}, "wavenumbers_cm-1": "92 111 231 389 450 459 708 1011 1110 1314 2917 3290", "to_the_nearest_spectators_Å": ["H4–H(l) 2.98"], "structure_Å": "C1 0.00 0.00 1.48; H2 0.65 0.37 2.30; O3 -1.11 -0.62 2.04; H4 -1.66 -0.96 1.28; Ru(s) -0.40 1.42 0.06; Ru(s) 0.98 -1.11 0.07; H(l) -4.34 -2.17 1.81"}, "notes": ["Some of the clean face's values are from a cell of another width."], "run_times": ["a search for a fragment's layers with the learned potential PET-MAD (220 atoms): 4,286 s on 16 vCPUs (AMD EPYC).", "anneals by molecular dynamics, and relaxations with a learned potential, and not DFT (124 atoms): 98 s on one shared H100.", "relaxations with a learned potential, and not DFT, 2 runs (124 to 128 atoms): 2 s each on one shared H100.", "rev-vdW-DF2 relaxation of a slab in our DFT code, 10 runs (124 to 128 atoms): 366 to 1,738 s each on 16 vCPUs (AMD EPYC, Intel Xeon).", "rev-vdW-DF2 single point on a slab in our DFT code, with a search for lower electronic states, 3 runs (124 to 128 atoms): 75 to 1,983 s each on 16 vCPUs (AMD EPYC, Intel Xeon).", "a search for a fragment's poses with the learned potential PET-MAD (104 atoms): 361 s on 16 vCPUs (Intel Xeon).", "a search for a fragment's poses among spectators with the learned potential PET-MAD (128 atoms): 440 s on 16 vCPUs (AMD EPYC).", "r²SCAN+rVV10 single point on a slab in our DFT code, with a search for lower electronic states, 2 runs (124 to 128 atoms): 368 to 459 s each on 16 vCPUs (AMD EPYC, Intel Xeon).", "optB88-vdW single point on a slab in our DFT code, with a search for lower electronic states, 2 runs (124 to 128 atoms): 65 to 87 s each on 16 vCPUs (AMD EPYC).", "RPBE single point on a slab in our DFT code, with a search for lower electronic states, 2 runs (124 to 128 atoms): 65 to 129 s each on 16 vCPUs (AMD EPYC, Intel Xeon).", "rev-vdW-DF2 force constants of an adsorbate by finite differences in our DFT code (128 atoms): 905 s on 16 vCPUs (AMD EPYC)."]}